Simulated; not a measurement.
{"formula": "Sc5Si4", "space_group": "Pnma", "property": "magnetic moments under pressure", "method": {"name": "r²SCAN, from cells of slightly less and more volume with the shape and atoms relaxed, at 0 K", "program": "dft", "known_error": "In our tests of r²SCAN on three strongly magnetic metals, the net moment's fall with pressure was within 12% of the measured one in two of them, but three times too small in YFe₂, and in 29 crystals whose d ln m/d ln V was 1 or more, another meta-GGA found no magnetic order in half, and typically differed by a factor of two in the rest."}, "caution": "The crystal's structure or ground state is in some doubt; see the notes after the results.", "structure": {"cell": {"a": 6.923, "b": 13.661, "c": 7.217}, "sites": [["Sc", "4c", 0.1546, 0.25, -0.0064], ["Sc", "8d", -0.0177, 0.0972, 0.6818], ["Sc", "8d", 0.1746, 0.625, 0.8235], ["Si", "4c", 0.0259, 0.25, 0.3957], ["Si", "4c", 0.2778, 0.25, 0.6338], ["Si", "8d", 0.1568, 0.0395, 0.0305]], "relaxed_in": "r²SCAN", "starting_structure": "a calculated one from the Materials Project"}, "values": {"log_moment_slope_with_log_volume": 1.36, "hydrostatic_bulk_modulus_GPa": 93.6}, "ground_state": {"method": "r²SCAN", "program": "dft", "energy_above_hull_meV_per_atom": 21, "magnetic_order": "ferromagnetic", "kind_of_order_is_decided_in_this_method": false}, "notes_on_the_results": {"notes": ["With 2% less and more volume (steps of 0.02 in ln V), and the shape and atoms relaxed, in the same magnetic order, the pressure changes by +1.95 and −1.79 GPa, which is a bulk modulus of 93.6 GPa. Each 1% of volume changes a by 0.35%, b by 0.34% and c by 0.31%.", "The integral of the spin density's size, which is 0.17 μB per atom, changes by −3.09% when squeezed and by +2.36% when stretched, so d ln m/d ln V is 1.36. The net moment changes by −0.038 and +0.028 μB per formula unit.", "The remaining notes are on the crystal's structure and ground state.", "The magnetic order is undecided, since the lowest states are too close to rank with confidence. DFT often gives a metal weak moments that the real one lacks, so this one's may not be real."]}, "run_times": {"this_property": ["r²SCAN relaxation in a fixed cell, 6 runs (36 atoms, 144 k-points, spin-polarised): from 90 s (4 steps) to 3.1 min (3 steps) on 16 vCPUs, summing to 13 min."]}}